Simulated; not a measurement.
{"material": "amorphous Al₂O₃", "defect": "Re in place of Al", "method": "These results are calculated by density functional theory, in the hybrid HSE06 unless a key names another functional. The film is modelled by 6 periodic cells, with no surface, which were chosen from 8 for a low energy and a wide gap. First the learned potential PET-MAD-S 1.6 quenched them from the melt at about 60 K/ps, with springs to keep hot anions from pairing. r²SCAN then aged each by keeping whichever of over 100 local disturbances lowered it, and r²SCAN+rVV10 relaxed it to zero stress. Plain r²SCAN then relaxed its atoms once more. Each site is a random Al atom of a cell. The film only relaxes about the defect, and isn't melted or annealed with it, so an impurity that was there during growth may be bonded otherwise. Our plane-wave PAW DFT code relaxed each charge at fixed volume and spin, first in r²SCAN (500 eV) from distorted starts and from the neighbouring charges' structures, and then in HSE06 (450 eV) from the best of those, at the k-point (¼, ¼, ¼), with Γ too for the band edges. Spin–orbit coupling and zero-point motion are left out. Charged cells have Kumagai and Oba's correction, and vertical levels that of Gake et al., both in our own code, with the film's dielectric constants from perturbation theory in r²SCAN, at Γ in one to three of its cells.", "known_error": "In our tests, mostly on vacancies, H and main-group guests in oxides and nitrides, a site's thermodynamic level in HSE06 moved by 0.05 eV in VASP at the same structures (root mean square), by 0.2 in a cell four times as large, and by 0.2 with 60% more starts, which moved a mean of six sites by 0.1. Most hardly moved, and a few by 1 eV or more. Those starts moved HSE06's vertical levels by 0.4 eV, and formation energies in both HSE06 and r²SCAN by 0.2, apart from two sites in Si₃N₄. Where we compared them, HSE06's gaps of such cells lay from about 1.5 eV under measured ones (SiO₂ and AlN) to about 1 over (Nb₂O₅), so whether a level near an edge is in a real film's gap isn't settled.", "check_against_measurements": "In HSE06, eleven vertical levels in amorphous oxides were 0.9 eV from measured absorption, photoemission and detrapping energies (root mean square), which misses our bar of 0.6, though an absorption also has the attraction that these leave out. The error in a change was 1.2 eV, against 2.1 for predicting none. HSE06's thermodynamic levels in two silicate glasses failed against redox potentials in melts: under 80% of pairs were in order, and changes were worse than predicting none. A melt compensates each charge and these cells don't, and the errors follow the defect's charge, by about 1 eV for each unit.", "definitions": "A level is the Fermi level at which two relaxed charges are equal in energy, whatever barrier lies between them. A vertical level keeps the atoms of its first charge, and has no attraction between electron and hole. Each method's edges are its own highest filled and lowest empty levels of the same cell with nothing added. They can be tail states, and they and the film's own traps can lie on the miscoordinated atoms that a fast quench leaves. U is the level at which a charge gains an electron less that at which it loses one. It is given only at sites where every carrier is on or beside the defect, and the spin on the Re changes in both steps with no bond between anions made or broken, so its mean needn't be the difference of the mean levels. A carrier counts as spread if under about half of it lies in a sphere of 15 atoms' volume. So small a cell can't hold a shallow, hydrogen-like state. A state with no unpaired electron is spin-restricted. Each method has its own state of each charge, which is the lowest that it found, except that one with a spread carrier has to be 0.7 eV lower to count, and one with a carrier trapped elsewhere 0.5 eV. Charges that weren't tried can be lower, as the film itself can trap further carriers. A bond is any contact within 0.45 Å of the covalent radii's sum that no third atom bridges at over 80°. Formation energies have the Fermi level at the method's own valence edge, and exchange atoms with hcp Re and fcc Al. They leave out what the glass itself gained, where undoing the defect shows a gain. If the Re held all the change, its formal valence would be the charge plus 3. An atom's spin or share is that in its Voronoi cell.", "charges_tried": ["+3", "+2", "+1", "0", "−1"], "charges_left_out_as_too_large_for_the_cell": ["+4"], "site": "4 of 6", "place_angstrom": [8.32, 0.25, 6.35], "bonds_of_the_Al_that_was_there_in_r2scan": "O at 1.71, O at 1.74, O at 1.77, O at 1.77 Å", "the_host_cells_atoms_by_number_of_bonds_in_r2scan": {"Al": {"4": 21, "5": 19, "6": 4}, "O": {"2": 3, "3": 55, "4": 8}}, "structure_before_relaxing_made_from_the_r2scan_host": {"lattice_angstrom": [[10.424, -0.027, -0.093], [-0.027, 10.313, 0.183], [-0.093, 0.183, 10.787]], "positions_angstrom": {"Al1": [9.85, 7.89, 7.23], "Al2": [8.38, 10.27, 3.46], "Al3": [8.18, 6.14, 5.24], "Al4": [0.93, 5.05, 7.98], "Al5": [5.69, 5.9, 3.45], "Al6": [1.79, 2.8, 6.66], "Al7": [2.08, 7.62, 9.2], "Al8": [0.08, 8.21, 1.06], "Al9": [9.79, 3.28, 1.02], "Al10": [8.71, 2.98, 4.95], "Al11": [10.12, 2.55, 9.22], "Al12": [8.47, 6.77, 2.45], "Al13": [10.08, 0.54, 0.66], "Al14": [3.24, 4.98, 10.33], "Al15": [7.33, 9.26, 1.21], "Al16": [2.07, 2.69, 1.3], "Al17": [3.7, 8.1, 3.71], "Al18": [0.57, 10.31, 8.27], "Al19": [4.55, 8.71, 7.82], "Al20": [1.11, 3.77, 4.0], "Al21": [7.0, 4.53, 1.14], "Al22": [7.27, 2.22, 7.83], "Al23": [0.56, 6.94, 4.16], "Al24": [3.09, 0.66, 7.78], "Al25": [1.94, 8.87, 6.0], "Al26": [5.42, 0.74, 9.89], "Al27": [2.8, 9.81, 0.2], "Al28": [4.83, 7.76, 10.85], "Al29": [5.78, 5.76, 9.36], "Al30": [1.36, 9.85, 2.83], "Al31": [8.49, 5.01, 8.98], "Al32": [4.83, 2.98, 2.82], "Al33": [5.96, 4.3, 5.68], "Al34": [7.58, 2.14, 2.01], "Al35": [8.29, 9.9, 9.42], "Al36": [4.92, 10.07, 2.38], "Al37": [0.58, 5.84, 0.12], "Al38": [6.44, 8.54, 5.09], "Al39": [7.16, 7.53, 7.83], "Al40": [3.32, 6.19, 6.44], "Al41": [2.79, 5.4, 2.52], "Al42": [4.75, 3.17, 8.2], "Al43": [2.83, 1.24, 3.98], "O44": [5.56, 4.17, 3.92], "O45": [1.97, 10.01, 4.57], "O46": [4.52, 1.31, 3.33], "O47": [7.72, 4.46, 5.35], "O48": [6.88, 5.97, 2.14], "O49": [10.33, 3.52, 5.09], "O50": [4.58, 10.24, 8.76], "O51": [5.96, 8.41, 6.79], "O52": [3.22, 9.2, 2.4], "O53": [8.24, 1.85, 3.64], "O54": [3.39, 2.39, 7.51], "O55": [9.81, 0.73, 9.14], "O56": [4.82, 5.53, 5.99], "O57": [9.09, 9.28, 0.43], "O58": [5.7, 8.5, 1.32], "O59": [8.51, 8.28, 8.72], "O60": [3.24, 8.37, 10.4], "O61": [0.69, 3.5, 2.28], "O62": [7.19, 5.14, 10.3], "O63": [3.4, 7.29, 7.88], "O64": [0.7, 7.7, 10.39], "O65": [2.95, 3.34, 10.73], "O66": [8.33, 1.98, 6.3], "O67": [3.35, 9.64, 6.79], "O68": [8.52, 3.22, 8.68], "O69": [0.81, 8.07, 2.81], "O70": [9.85, 5.92, 7.98], "O71": [3.28, 3.71, 2.51], "O72": [7.43, 0.41, 7.87], "O73": [9.67, 6.57, 1.18], "O74": [8.33, 7.39, 6.39], "O75": [7.07, 5.76, 8.03], "O76": [0.75, 3.31, 8.11], "O77": [4.43, 4.73, 8.86], "O78": [4.77, 5.8, 0.14], "O79": [2.07, 4.93, 6.65], "O80": [6.86, 10.19, 10.44], "O81": [9.73, 9.74, 6.96], "O82": [2.08, 0.24, 9.22], "O83": [9.32, 6.28, 3.92], "O84": [8.41, 3.87, 1.92], "O85": [2.13, 5.55, 0.95], "O86": [8.74, 1.76, 0.73], "O87": [8.11, 8.49, 2.66], "O88": [1.13, 9.77, 0.95], "O89": [5.97, 3.09, 6.9], "O90": [7.7, 9.79, 5.05], "O91": [1.84, 5.76, 9.33], "O92": [1.09, 8.53, 7.98], "O93": [2.3, 2.68, 4.87], "O94": [6.9, 0.36, 2.12], "O95": [0.58, 2.12, 0.19], "O96": [2.08, 1.26, 2.37], "O97": [9.89, 4.59, 10.34], "O98": [0.5, 7.74, 5.73], "O99": [5.18, 9.02, 3.98], "O100": [2.96, 7.53, 5.2], "O101": [1.43, 1.04, 6.93], "O102": [5.89, 2.27, 9.2], "O103": [5.72, 7.63, 9.23], "O104": [1.58, 5.5, 3.81], "O105": [10.02, 0.15, 2.51], "O106": [4.37, 0.39, 0.47], "O107": [6.69, 6.85, 4.54], "O108": [6.06, 3.04, 1.57], "O109": [4.11, 6.49, 2.99], "Re110": [8.32, 0.25, 6.35]}}, "gap_in_hse06_ev": 5.44, "gap_in_r2scan_ev": 4.34, "levels": [{"charges": "+3/+2", "above_valence_edge_in_hse06_ev": 1.13, "below_conduction_edge_in_hse06_ev": 4.31, "above_valence_edge_in_r2scan_ev": 0.34}, {"charges": "+2/+1", "above_valence_edge_in_hse06_ev": 2.02, "below_conduction_edge_in_hse06_ev": 3.42, "above_valence_edge_in_r2scan_ev": 1.27}, {"charges": "+1/0", "above_valence_edge_in_hse06_ev": 3.34, "below_conduction_edge_in_hse06_ev": 2.1, "above_valence_edge_in_r2scan_ev": 2.52}, {"charges": "0/−1", "above_valence_edge_in_hse06_ev": 4.02, "below_conduction_edge_in_hse06_ev": 1.41, "above_valence_edge_in_r2scan_ev": 3.07}], "vertical_levels": [{"from_charge": "+3", "to_charge": "+2", "above_valence_edge_in_hse06_ev": 2.46, "below_conduction_edge_in_hse06_ev": 2.98}, {"from_charge": "+2", "to_charge": "+3", "above_valence_edge_in_hse06_ev": -0.95, "below_conduction_edge_in_hse06_ev": 6.39, "notes_on_hse06": ["Here it lies within the valence band."]}, {"from_charge": "+2", "to_charge": "+1", "above_valence_edge_in_hse06_ev": 3.27, "below_conduction_edge_in_hse06_ev": 2.16}, {"from_charge": "+1", "to_charge": "+2", "above_valence_edge_in_hse06_ev": 0.8, "below_conduction_edge_in_hse06_ev": 4.64}, {"from_charge": "+1", "to_charge": "0", "above_valence_edge_in_hse06_ev": 4.85, "below_conduction_edge_in_hse06_ev": 0.58}, {"from_charge": "0", "to_charge": "+1", "above_valence_edge_in_hse06_ev": 2.04, "below_conduction_edge_in_hse06_ev": 3.4}, {"from_charge": "0", "to_charge": "−1", "above_valence_edge_in_hse06_ev": 6.03, "below_conduction_edge_in_hse06_ev": -0.59, "notes_on_hse06": ["Here it lies within the conduction band."]}, {"from_charge": "−1", "to_charge": "0", "above_valence_edge_in_hse06_ev": 2.02, "below_conduction_edge_in_hse06_ev": 3.42}], "u_by_charge_in_hse06_ev": {"+2": 0.89, "+1": 1.32, "0": 0.68}, "states_in_hse06": [{"charge": "+3", "unpaired_electrons": 1, "carriers": "on or beside the defect", "lowest_of_the_charges_tried_at_fermi_levels": "below 1.13 eV", "formation_energy_in_r2scan_ev": 4.11, "correction_included_in_hse06_ev": 2.6, "bonds_of_the_added_Re": "O at 1.66, O at 1.84, O at 1.85, O at 1.93, O at 2.04 Å", "atoms_with_most_spin": [{"atom": "Re110", "spin": 0.72}, {"atom": "O72", "spin": 0.13, "from_the_added_atom_angstrom": 1.8, "bonds": "Re at 1.84, Al at 1.91 Å"}], "unpaired_electrons_tried_in_either_method": [1, 3], "starts": {"HSE06": 1, "r²SCAN": 15}, "largest_force_ev_per_angstrom": 0.007, "relaxed_positions_of_atoms_that_moved_over_0.15_angstrom": {"Al1": [9.85, 7.64, 7.3], "Al2": [8.38, 9.75, 3.26], "Al3": [8.11, 6.32, 5.14], "Al10": [8.72, 3.37, 4.9], "Al12": [8.51, 6.57, 2.34], "Al15": [7.3, 9.23, 1.03], "Al17": [3.56, 8.1, 3.62], "Al18": [0.76, 10.41, 8.46], "Al21": [7.03, 4.37, 1.24], "Al22": [7.23, 2.4, 7.89], "Al34": [7.62, 2.0, 2.22], "Al38": [6.16, 8.53, 5.1], "O47": [7.63, 4.67, 5.31], "O49": [10.35, 3.67, 5.01], "O52": [3.18, 9.19, 2.26], "O53": [8.11, 1.83, 4.08], "O55": [9.77, 0.78, 8.91], "O56": [4.83, 5.68, 6.01], "O59": [8.56, 8.44, 8.53], "O62": [7.19, 5.04, 10.41], "O63": [3.25, 7.33, 7.84], "O66": [8.42, 2.45, 6.41], "O72": [7.4, 0.58, 7.38], "O75": [7.15, 5.83, 8.18], "O80": [6.92, 10.25, 10.26], "O81": [9.74, 10.28, 6.22], "O82": [2.19, 0.3, 9.31], "O84": [8.44, 3.77, 2.15], "O86": [8.76, 1.74, 0.89], "O87": [8.11, 8.28, 2.38], "O90": [7.54, 9.66, 4.83], "O92": [0.88, 8.67, 8.01], "O94": [7.03, 0.25, 2.14], "O99": [5.01, 9.05, 3.93], "O107": [6.62, 6.97, 4.45], "O108": [6.13, 2.9, 1.7], "Re110": [8.31, 0.72, 5.78]}}, {"charge": "+2", "unpaired_electrons": 2, "carriers": "on or beside the defect", "lowest_of_the_charges_tried_at_fermi_levels": "above 1.13 eV and below 2.02 eV", "formation_energy_in_r2scan_ev": 4.45, "correction_included_in_hse06_ev": 1.39, "bonds_of_the_added_Re": "O at 1.72, O at 1.86, O at 1.86, O at 1.87 Å", "atoms_with_most_spin": [{"atom": "Re110", "spin": 1.43}, {"atom": "O66", "spin": 0.13, "from_the_added_atom_angstrom": 1.9, "bonds": "Al at 1.80, Re at 1.86, Al at 1.95 Å"}, {"atom": "O81", "spin": 0.12, "from_the_added_atom_angstrom": 1.7, "bonds": "Re at 1.72, Al at 2.19, Al at 2.22 Å"}, {"atom": "O72", "spin": 0.1, "from_the_added_atom_angstrom": 1.9, "bonds": "Al at 1.84, Re at 1.86, Al at 1.93 Å"}], "other_minima": [{"uncorrected_energy_over_this_in_hse06_ev": 0.04, "unpaired_electrons": 0}, {"uncorrected_energy_over_this_in_hse06_ev": 0.18, "unpaired_electrons": 2}], "unpaired_electrons_tried_in_either_method": [0, 2], "starts": {"HSE06": 3, "r²SCAN": 15}, "largest_force_ev_per_angstrom": 0.014, "relaxed_positions_of_atoms_that_moved_over_0.15_angstrom": {"Al1": [9.9, 7.7, 7.28], "Al18": [0.74, 10.33, 8.43], "Al22": [7.2, 2.37, 7.92], "Al38": [6.26, 8.47, 5.06], "O59": [8.53, 8.44, 8.56], "O66": [8.16, 2.02, 6.27], "O72": [7.46, 0.55, 7.91], "O81": [9.85, 9.83, 6.64], "O90": [7.56, 9.73, 4.92], "O92": [0.96, 8.57, 8.09]}}, {"charge": "+1", "unpaired_electrons": 1, "carriers": "on or beside the defect", "lowest_of_the_charges_tried_at_fermi_levels": "above 2.02 eV and below 3.34 eV", "formation_energy_in_r2scan_ev": 5.73, "correction_included_in_hse06_ev": 0.46, "bonds_of_the_added_Re": "O at 1.76, O at 1.87, O at 1.89, O at 1.92 Å", "atoms_with_most_spin": [{"atom": "Re110", "spin": 0.74}, {"atom": "O81", "spin": 0.1, "from_the_added_atom_angstrom": 1.8, "bonds": "Re at 1.76, Al at 1.97, Al at 2.03 Å"}], "other_minima": [{"uncorrected_energy_over_this_in_hse06_ev": 0.01, "unpaired_electrons": 3}], "unpaired_electrons_tried_in_either_method": [1, 3], "starts": {"HSE06": 2, "r²SCAN": 14}, "largest_force_ev_per_angstrom": 0.01, "relaxed_positions_of_atoms_that_moved_over_0.15_angstrom": {"Al1": [9.88, 7.76, 7.32], "Al18": [0.69, 10.3, 8.4], "Al22": [7.2, 2.36, 7.9], "O66": [8.02, 2.07, 6.25], "O72": [7.57, 0.59, 7.93], "O89": [5.9, 3.23, 6.99], "O90": [7.64, 9.7, 4.87], "O92": [1.01, 8.52, 8.11]}}, {"charge": "0", "unpaired_electrons": 2, "carriers": "on or beside the defect", "lowest_of_the_charges_tried_at_fermi_levels": "above 3.34 eV and below 4.02 eV", "formation_energy_in_r2scan_ev": 8.24, "bonds_of_the_added_Re": "O at 1.85, O at 1.90, O at 1.92, O at 2.00 Å", "atoms_with_most_spin": [{"atom": "Re110", "spin": 1.51}, {"atom": "O81", "spin": 0.14, "from_the_added_atom_angstrom": 1.8, "bonds": "Re at 1.85, Al at 1.86, Al at 1.91 Å"}, {"atom": "O90", "spin": 0.11, "from_the_added_atom_angstrom": 1.9, "bonds": "Al at 1.75, Al at 1.78, Re at 1.92 Å"}], "other_minima": [{"uncorrected_energy_over_this_in_hse06_ev": 0.19, "unpaired_electrons": 4}, {"uncorrected_energy_over_this_in_hse06_ev": 0.33, "unpaired_electrons": 0}], "unpaired_electrons_tried_in_either_method": [0, 2, 4], "starts": {"HSE06": 3, "r²SCAN": 17}, "largest_force_ev_per_angstrom": 0.033, "relaxed_positions_of_atoms_that_moved_over_0.15_angstrom": {"Al2": [8.43, 10.3, 3.3], "Al10": [8.56, 2.95, 4.89], "Al18": [0.65, 10.29, 8.4], "Al22": [7.17, 2.38, 7.89], "Al42": [4.64, 3.2, 8.33], "O49": [10.19, 3.44, 5.09], "O55": [9.96, 0.75, 9.29], "O56": [4.77, 5.64, 5.77], "O66": [7.66, 2.04, 6.1], "O72": [7.77, 0.73, 8.06], "O81": [9.71, 9.74, 7.16], "O89": [5.85, 3.35, 7.08], "O90": [7.71, 9.67, 4.77], "Re110": [8.28, 0.24, 6.19]}}, {"charge": "−1", "unpaired_electrons": 3, "carriers": "on or beside the defect", "lowest_of_the_charges_tried_at_fermi_levels": "above 4.02 eV", "formation_energy_in_r2scan_ev": 11.31, "correction_included_in_hse06_ev": -0.03, "bonds_of_the_added_Re": "O at 1.96, O at 1.96, O at 2.05, O at 2.13, Al at 2.58 Å", "atoms_with_most_spin": [{"atom": "Re110", "spin": 2.36}, {"atom": "O81", "spin": 0.17, "from_the_added_atom_angstrom": 2.0, "bonds": "Al at 1.88, Al at 1.88, Re at 1.96 Å"}, {"atom": "O90", "spin": 0.15, "from_the_added_atom_angstrom": 2.0, "bonds": "Al at 1.74, Al at 1.78, Re at 2.05 Å"}, {"atom": "O72", "spin": 0.12, "from_the_added_atom_angstrom": 2.0, "bonds": "Al at 1.77, Al at 1.80, Re at 1.96 Å"}], "other_minima": [{"uncorrected_energy_over_this_in_hse06_ev": 0.11, "unpaired_electrons": 1}], "unpaired_electrons_tried_in_either_method": [1, 3, 5], "starts": {"HSE06": 2, "r²SCAN": 16}, "largest_force_ev_per_angstrom": 0.045, "relaxed_positions_of_atoms_that_moved_over_0.15_angstrom": {"Al2": [8.31, 10.68, 3.39], "Al5": [5.59, 5.66, 3.9], "Al7": [1.96, 7.71, 9.22], "Al8": [-0.32, 8.05, 1.25], "Al9": [9.9, 3.47, 1.01], "Al10": [8.47, 2.87, 5.17], "Al12": [8.49, 6.01, 2.31], "Al14": [3.2, 5.14, 10.47], "Al15": [7.34, 9.03, 1.15], "Al20": [0.94, 3.72, 4.09], "Al21": [6.25, 4.84, 0.94], "Al22": [6.96, 2.52, 8.14], "Al26": [5.4, 0.54, 9.94], "Al27": [2.76, 9.66, 0.32], "Al28": [4.86, 7.63, 10.77], "Al29": [5.87, 5.51, 8.79], "Al32": [4.88, 2.85, 2.89], "Al33": [5.96, 3.95, 5.96], "Al34": [7.66, 2.66, 1.92], "Al35": [8.38, 10.04, 9.5], "Al39": [7.22, 7.71, 7.81], "Al41": [2.75, 5.27, 2.63], "Al42": [4.26, 3.19, 9.02], "O44": [5.51, 3.84, 4.17], "O47": [7.65, 4.48, 5.51], "O48": [6.66, 5.67, 2.41], "O49": [10.12, 3.42, 5.11], "O53": [8.0, 2.11, 3.55], "O54": [3.47, 2.4, 7.67], "O55": [9.94, 0.86, 9.22], "O56": [4.85, 5.45, 5.83], "O57": [9.12, 9.48, 0.42], "O59": [8.52, 8.46, 8.71], "O62": [7.01, 5.13, 10.19], "O63": [3.28, 7.29, 7.79], "O64": [0.59, 7.77, 10.51], "O65": [3.12, 3.34, 10.58], "O66": [6.78, 2.24, 6.22], "O69": [0.65, 8.12, 2.87], "O71": [3.37, 3.62, 2.42], "O72": [7.66, 0.9, 8.16], "O73": [10.03, 6.17, 1.37], "O74": [8.34, 7.56, 6.32], "O75": [7.34, 5.97, 7.93], "O77": [4.2, 4.96, 9.02], "O78": [4.76, 5.73, 0.48], "O80": [6.81, 9.96, 10.37], "O81": [9.68, 9.88, 6.96], "O83": [9.24, 6.16, 3.97], "O84": [8.51, 4.21, 1.82], "O86": [8.81, 1.97, 0.77], "O87": [8.33, 7.76, 1.86], "O89": [5.9, 3.92, 7.76], "O90": [7.79, 9.77, 4.78], "O94": [6.95, 0.09, 2.08], "O95": [0.67, 2.26, 0.19], "O102": [5.67, 2.2, 9.47], "O103": [5.62, 7.45, 9.1], "O109": [4.08, 6.3, 3.16], "Re110": [8.11, 0.58, 6.29]}}]}